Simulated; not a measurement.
{"material": "amorphous SiO₂/largely crystalline HfO₂ with an oxide layer of 75% Sn and 25% Sr", "family": "dipole layers between amorphous silica and largely crystalline hafnia", "design": {"dopant": "Sr", "codopant": "Sn", "share": 75}, "added_cations_1e14_per_cm2": {"Sn": 5.44, "Sr": 1.81}, "method": "Learned potentials made this structure. NEP89 quenched the two films, and PET-MAD relaxed them, and then, with every mass set to 25 u, melted the middle of the stack at 5000 K, held it at 3200 K for 4.5 ps, cooled it to 1400 K in 9 ps and then to 100 K, and relaxed it. r²SCAN at 500 eV (PAW, Γ point, dipole correction) then relaxed it for up to 12 steps, towards 0.12 eV/Å. Atoms tagged 0 stayed where the potentials put them, and those tagged 2 moved as one body. The undoped stacks' and crystalline oxides' values were calculated beforehand in the DFT code, with the same PAW files. A threshold shift is the vacuum step of a blank, which is the same stack with a layer of HfO₂, less this stack's.", "check_against_measurements": "This method missed its check: for six elements, differences between mean shifts were 0.32 V off, where 0.25 was allowed and predicting no change gives 0.44. That supports a large change's direction, and not its size. The other quantities are unchecked. No measured shift was compared for Sn. Measured with Sr alone, in other stacks: the most negative of five caps of unknown dose (Kirsch et al., Applied Physics Letters, 2008), whose shifts were 0.25 to 0.6 V in size (Sivasubramani et al., VLSI Symposium 2007).", "limits": "There is no silicon channel, gate metal or fixed charge, and the layer was put at the interface by hand. The potentials have no explicit long-range electrostatics. PET-MAD's energies favour large dipoles more than r²SCAN's do, so it probably exaggerates differences between layers. The slab's free faces can set its gap. The melt's height is fixed by an assumed volume for each oxide, which the added thickness mostly repeats.", "note": "This is one small glass. Its step scatters from glass to glass by 0.6 to 1.2 V, depending on the layer, so only the mean of many is a prediction. A state's shares are as the DFT code divides it among the atoms, and another division would give other shares.", "zero_of_the_shifts": "The blank only adds HfO₂ to HfO₂, which should shift nothing, yet its vacuum step lies 0.26 ± 0.05 V from that of the stack with no layer, for an unknown cause. So the zero of these shifts is unsure by about that much, and those from the blank were mostly more negative than the measured ones.", "threshold_shift_of_all_cells_V": {"mean": -0.288, "standard_error": 0.073, "cells": 123, "mean_from_the_stack_with_no_layer": -0.022}, "r2SCAN": {"vacuum_step_hafnia_less_silica_eV": -1.422, "slab_gap_eV": 2.351, "highest_filled_state_shares": {"Si": 0.05, "O": 0.94, "Hf": 0.0, "Sn": 0.0, "Sr": 0.01}, "lowest_empty_state_shares": {"Si": 0.03, "O": 0.59, "Hf": 0.04, "Sn": 0.33, "Sr": 0.01}, "threshold_shift_V": -0.444, "largest_force_left_eV_per_angstrom": 0.106, "dopants": {"Sn": {"effective_coordination_number": 4.83, "oxygen_bond_angstrom": 2.032, "share_of_its_oxygens_on_Si": 0.48, "share_of_its_oxygens_on_Hf": 0.39}, "Sr": {"effective_coordination_number": 5.05, "oxygen_bond_angstrom": 2.544, "share_of_its_oxygens_on_Si": 0.85, "share_of_its_oxygens_on_Hf": 0.0}}, "Si_O_Si_bridges": 41, "oxygens_on_one_Si": 14, "O_O_bonds": 0}, "structure_from_the_learned_potentials": {"cell_angstrom": [10.5, 10.5, 29.0], "elements": "Si O O O O Si O Si O O O O O O O O Si O O O O Si Si O Si Si Si Si O O O O O O O O O Si O O O Si Si O O O Si O Si Si Si Si O O Si O O O O O O O Si Si O O Si Si O Si O O O O O O O Hf O O O O O O Hf Hf Hf Hf Hf Hf Hf O O Hf Hf Hf Hf Hf Hf Hf Hf Hf Hf O O O O O Hf O O O Hf O O Hf O O O O O O O O O O O O O Hf O O Hf O O O O O Hf O O O O O O Sn Sr Sn O O O O O O O Sn Sn O O Sn O Sr Sn O O O", "tags": "0000011001100101111111111000100010000001101111100111010010010100111111102211121211121211122221211111122122122111212211122212221222112222111221121111111111111111111111", "positions_angstrom": [[9.438, 1.567, 7.196], [3.667, 6.087, 7.355], [10.252, 8.343, 5.575], [7.912, 2.169, 7.349], [0.241, 3.894, 8.477], [1.448, 5.88, 13.873], [6.157, 0.053, 12.599], [0.986, 3.529, 7.104], [6.335, 0.138, 7.11], [5.876, 2.581, 11.504], [3.09, 2.046, 12.858], [3.45, 8.221, 8.878], [4.907, 9.695, 5.218], [1.645, 1.479, 10.887], [9.073, 8.654, 8.075], [0.531, 0.906, 14.352], [10.435, 6.973, 11.723], [3.973, 3.353, 15.005], [0.059, 5.542, 10.951], [4.857, 8.449, 13.773], [5.13, 8.287, 16.361], [6.185, 7.157, 10.682], [5.057, 2.118, 15.238], [9.227, 7.402, 12.756], [9.947, 4.805, 9.607], [6.342, 1.71, 7.465], [2.511, 9.424, 8.288], [1.383, 8.343, 5.779], [5.743, 2.386, 16.624], [2.467, 2.821, 7.226], [5.47, 8.047, 7.159], [5.261, 2.635, 6.649], [6.132, 2.317, 14.028], [9.355, 0.16, 6.415], [1.267, 4.969, 6.429], [10.402, 2.577, 6.34], [9.43, 6.233, 8.815], [3.481, 10.419, 5.63], [10.253, 1.352, 8.59], [1.529, 10.085, 9.386], [5.425, 6.606, 9.333], [2.72, 5.62, 6.109], [4.941, 9.389, 12.444], [9.125, 3.552, 10.393], [6.026, 2.0, 9.002], [6.249, 6.068, 11.8], [3.049, 1.022, 11.6], [7.583, 8.795, 5.83], [6.082, 9.27, 6.295], [4.965, 2.494, 10.107], [5.574, 7.543, 14.934], [9.037, 7.7, 9.367], [2.229, 6.995, 5.345], [9.811, 0.905, 10.943], [9.071, 9.065, 6.486], [2.196, 9.582, 5.06], [3.454, 10.048, 12.222], [1.453, 8.596, 7.385], [3.56, 4.339, 5.442], [7.635, 7.758, 10.134], [3.37, 10.364, 7.27], [10.186, 8.091, 10.529], [4.518, 7.212, 8.168], [3.714, 2.834, 6.129], [8.124, 1.811, 12.424], [9.752, 9.07, 15.097], [9.404, 2.442, 11.579], [6.516, 1.652, 12.627], [5.389, 8.511, 11.184], [0.581, 0.811, 9.865], [4.15, 3.817, 10.101], [3.457, 1.497, 5.199], [0.287, 9.78, 21.914], [3.791, 2.006, 22.122], [2.309, 6.355, 15.154], [9.141, 3.157, 16.613], [7.27, 3.397, 18.505], [7.29, 0.533, 23.502], [5.466, 3.423, 20.267], [7.286, 9.779, 21.915], [3.735, 3.282, 18.248], [5.358, 5.952, 19.921], [2.099, 3.384, 20.302], [5.538, 6.94, 23.933], [7.24, 4.824, 19.816], [3.789, 0.532, 23.501], [8.957, 2.168, 18.431], [7.336, 10.072, 19.809], [1.993, 7.34, 18.516], [2.038, 8.371, 22.398], [9.038, 3.124, 22.418], [9.036, 4.498, 23.887], [2.039, 1.683, 23.938], [8.84, 7.331, 18.457], [5.538, 8.37, 22.398], [0.191, 9.904, 19.721], [2.143, 2.022, 18.275], [5.652, 2.096, 18.58], [5.552, 7.429, 18.481], [3.754, 4.683, 19.79], [3.837, 9.982, 19.855], [7.287, 5.79, 23.512], [3.787, 5.79, 23.512], [5.533, 8.614, 20.204], [9.037, 6.939, 23.933], [5.536, 9.744, 23.865], [7.266, 8.644, 18.304], [2.036, 4.498, 23.887], [5.539, 3.122, 22.419], [2.023, 8.884, 16.404], [9.101, 3.398, 20.235], [0.431, 3.051, 18.45], [0.288, 5.789, 23.511], [0.777, 5.612, 17.948], [3.786, 4.53, 21.933], [0.289, 0.533, 23.501], [9.127, 0.666, 20.026], [2.093, 4.552, 13.248], [2.182, 1.004, 16.569], [0.287, 4.531, 21.931], [5.538, 4.498, 23.886], [7.288, 4.532, 21.932], [1.979, 8.615, 20.23], [0.288, 2.008, 22.122], [9.041, 9.743, 23.866], [2.037, 6.939, 23.931], [1.995, 0.584, 19.659], [3.788, 7.254, 22.116], [0.287, 7.253, 22.114], [9.038, 8.369, 22.398], [0.2, 8.306, 18.342], [3.713, 5.959, 17.794], [2.04, 3.122, 22.418], [9.039, 1.682, 23.94], [7.288, 7.253, 22.115], [7.29, 2.008, 22.123], [4.162, 0.582, 18.099], [7.322, 0.897, 18.266], [0.388, 4.591, 19.819], [5.541, 1.682, 23.94], [2.039, 9.745, 23.866], [2.105, 5.955, 19.989], [8.999, 8.616, 20.23], [3.783, 9.778, 21.913], [1.257, 7.02, 12.699], [0.587, 10.297, 16.047], [9.158, 10.01, 12.902], [1.495, 2.673, 13.918], [10.402, 5.599, 14.491], [4.111, 1.126, 10.393], [1.548, 3.696, 15.803], [9.2, 6.436, 16.586], [5.067, 5.994, 15.009], [7.12, 6.152, 18.23], [5.553, 0.654, 20.138], [9.07, 7.22, 14.768], [3.548, 5.023, 15.996], [3.713, 8.531, 18.405], [9.144, 5.866, 19.774], [3.745, 9.907, 16.478], [10.442, 2.968, 12.657], [4.548, 4.566, 12.388], [10.354, 4.648, 16.428], [4.503, 0.59, 15.089], [10.307, 0.443, 17.8], [7.168, 7.658, 14.729]]}, "structure_after_r2SCAN": {"cell_angstrom": [10.5, 10.5, 29.0], "elements": "Si O O O O Si O Si O O O O O O O O Si O O O O Si Si O Si Si Si Si O O O O O O O O O Si O O O Si Si O O O Si O Si Si Si Si O O Si O O O O O O O Si Si O O Si Si O Si O O O O O O O Hf O O O O O O Hf Hf Hf Hf Hf Hf Hf O O Hf Hf Hf Hf Hf Hf Hf Hf Hf Hf O O O O O Hf O O O Hf O O Hf O O O O O O O O O O O O O Hf O O Hf O O O O O Hf O O O O O O Sn Sr Sn O O O O O O O Sn Sn O O Sn O Sr Sn O O O", "tags": "0000011001100101111111111000100010000001101111100111010010010100111111102211121211121211122221211111122122122111212211122212221222112222111221121111111111111111111111", "positions_angstrom": [[9.438, 1.567, 7.196], [3.667, 6.087, 7.355], [10.252, 8.343, 5.575], [7.912, 2.169, 7.349], [0.241, 3.894, 8.477], [1.458, 5.988, 13.791], [6.108, 0.223, 12.468], [0.986, 3.529, 7.104], [6.335, 0.138, 7.11], [5.916, 2.792, 11.425], [3.088, 2.17, 12.772], [3.45, 8.221, 8.878], [4.907, 9.695, 5.218], [1.705, 1.669, 10.719], [9.073, 8.654, 8.075], [0.543, 0.983, 14.174], [10.48, 7.014, 11.646], [3.986, 3.48, 14.852], [0.144, 5.574, 10.902], [4.827, 8.602, 13.614], [5.135, 8.43, 16.177], [6.18, 7.293, 10.656], [5.066, 2.247, 15.091], [9.23, 7.406, 12.636], [9.973, 4.827, 9.594], [6.342, 1.71, 7.465], [2.511, 9.424, 8.288], [1.383, 8.343, 5.779], [5.742, 2.531, 16.473], [2.467, 2.821, 7.226], [5.47, 8.047, 7.159], [5.261, 2.635, 6.649], [6.173, 2.461, 13.924], [9.355, 0.16, 6.415], [1.267, 4.969, 6.429], [10.402, 2.577, 6.34], [9.43, 6.233, 8.815], [3.481, 10.419, 5.63], [10.253, 1.352, 8.59], [1.559, 10.109, 9.404], [5.442, 6.644, 9.342], [2.72, 5.62, 6.109], [4.907, 9.552, 12.296], [9.126, 3.607, 10.378], [6.071, 2.042, 8.993], [6.212, 6.296, 11.856], [3.053, 1.17, 11.504], [7.583, 8.795, 5.83], [6.082, 9.27, 6.295], [5.005, 2.632, 10.036], [5.565, 7.682, 14.746], [9.049, 7.707, 9.352], [2.229, 6.995, 5.345], [9.907, 0.962, 10.97], [9.071, 9.065, 6.486], [2.196, 9.582, 5.06], [3.402, 10.17, 12.091], [1.453, 8.596, 7.385], [3.56, 4.339, 5.442], [7.656, 7.825, 10.128], [3.37, 10.364, 7.27], [10.221, 8.125, 10.46], [4.518, 7.212, 8.168], [3.714, 2.834, 6.129], [8.136, 1.868, 12.332], [9.76, 9.136, 14.921], [9.445, 2.506, 11.556], [6.523, 1.807, 12.517], [5.403, 8.695, 11.036], [0.625, 0.863, 9.84], [4.173, 3.941, 9.956], [3.457, 1.497, 5.199], [0.274, 9.896, 21.717], [3.779, 2.122, 21.925], [2.295, 6.469, 15.082], [9.131, 3.243, 16.408], [7.264, 3.515, 18.32], [7.278, 0.65, 23.306], [5.457, 3.545, 20.077], [7.273, 9.896, 21.719], [3.721, 3.397, 18.068], [5.34, 6.073, 19.739], [2.085, 3.497, 20.099], [5.525, 7.057, 23.737], [7.225, 4.937, 19.63], [3.777, 0.648, 23.304], [8.933, 2.276, 18.233], [7.318, 10.184, 19.618], [1.981, 7.449, 18.325], [2.026, 8.487, 22.202], [9.026, 3.24, 22.221], [9.024, 4.614, 23.691], [2.027, 1.8, 23.741], [8.827, 7.445, 18.288], [5.526, 8.487, 22.201], [0.184, 10.023, 19.517], [2.117, 2.162, 18.056], [5.641, 2.21, 18.409], [5.545, 7.547, 18.301], [3.743, 4.807, 19.612], [3.818, 10.092, 19.66], [7.275, 5.906, 23.316], [3.775, 5.907, 23.315], [5.521, 8.733, 20.008], [9.025, 7.056, 23.737], [5.524, 9.861, 23.668], [7.258, 8.762, 18.113], [2.024, 4.614, 23.69], [5.527, 3.238, 22.222], [2.039, 9.003, 16.193], [9.091, 3.507, 20.042], [0.403, 3.168, 18.261], [0.275, 5.906, 23.314], [0.763, 5.717, 17.768], [3.774, 4.646, 21.736], [0.277, 0.65, 23.305], [9.122, 0.776, 19.826], [2.119, 4.667, 13.179], [2.186, 1.116, 16.363], [0.275, 4.648, 21.735], [5.525, 4.615, 23.69], [7.276, 4.648, 21.735], [1.966, 8.734, 20.032], [0.276, 2.125, 21.926], [9.029, 9.859, 23.67], [2.025, 7.056, 23.735], [1.985, 0.7, 19.42], [3.776, 7.37, 21.92], [0.275, 7.37, 21.918], [9.026, 8.485, 22.202], [0.194, 8.414, 18.139], [3.716, 6.066, 17.623], [2.028, 3.239, 22.221], [9.027, 1.799, 23.743], [7.275, 7.369, 21.919], [7.278, 2.124, 21.927], [4.183, 0.67, 17.898], [7.303, 1.01, 18.086], [0.372, 4.705, 19.636], [5.529, 1.799, 23.744], [2.027, 9.861, 23.67], [2.093, 6.076, 19.808], [8.988, 8.728, 20.033], [3.771, 9.895, 21.717], [1.285, 7.132, 12.626], [0.586, 10.386, 15.845], [8.994, 10.002, 12.746], [1.503, 2.77, 13.842], [10.414, 5.687, 14.377], [4.176, 1.266, 10.366], [1.549, 3.772, 15.698], [9.146, 6.502, 16.428], [5.051, 6.138, 14.833], [7.109, 6.274, 18.065], [5.532, 0.772, 19.964], [9.045, 7.298, 14.631], [3.574, 5.144, 15.835], [3.694, 8.634, 18.217], [9.137, 5.975, 19.59], [3.746, 10.028, 16.283], [10.442, 3.111, 12.625], [4.51, 4.742, 12.24], [10.342, 4.736, 16.274], [4.523, 0.72, 14.92], [10.292, 0.538, 17.589], [7.162, 7.816, 14.54]]}, "run_times": ["melt and quench of 2 cells with the learned potential PET-MAD, 64 runs (166 atoms): 2,169 to 5,450 s each on 4 vCPUs (AMD EPYC, Intel Xeon).", "r²SCAN relaxation, 127 runs (166 atoms): 110 to 1,096 s each on 16 vCPUs (AMD EPYC, Intel Xeon).", "HSE06 single point, 4 runs (166 atoms): 696 to 1,161 s each on 16 vCPUs (Intel Xeon)."]}